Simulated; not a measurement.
{"formula": "Ba2CaV2Si4O14", "space_group": "P1", "property": "orbital make-up of the electronic states", "method": {"name": "r²SCAN+U (U = 1 eV on V), with Löwdin's projections of the states", "program": "our DFT code", "known_error": "In our tests on eleven compounds of Cr to Ni, VASP's U, which acts on other orbitals than our DFT code's, gave the d states 1 to 9 points more of the valence edge, in one made the lowest empty state another band's, and moved the d states' centre up by up to 0.4 eV and the anion's p down by up to 0.6 in the five where those were compared, while another choice of orbitals often changes a share by 10 to 60% of itself."}, "notes": ["Our DFT code projects the states on free atoms' orbitals, made orthogonal by Löwdin's method, and our own script averages over energy, so counts and shares are approximate.", "A shell's centre is the mean energy of the middle 80% of its filled states, over all its element's atoms, and its marks are the means around their 10% and 90% points. Its count includes its share of the bonds, so a formally empty shell has one too.", "What a shell has below the lowest energy that is counted, as in the 2s bands of N, O and F, is left out, so its count can be short.", "Energies are from the valence-band top, and states are counted down to −12 eV, or −17 for Ba 5p. A shell may have gaps between its marks, so its centre is a mean and needn't be a level. Weight in a distant band can pull a mark far out, and the centre too.", "The U lowers the filled states of the shell that it acts on and raises the empty ones, so these figures depend on its size.", "The shares of the highest filled and the lowest empty state are means over any states that are degenerate with them. Those within 0.3 eV can differ, since a flatter band nearby can outweigh that state.", "The rest of the states lies in shells that aren't named, such as most elements' outer s, or in no orbital, as between the atoms. Most metals' empty p shells aren't projected on, so their neighbours' counts and shares take in part of that weight.", "The empty d shells of Ba and Ca are projected on for the shares, and not for the counts.", "The d shells of Ba and Ca are wide enough to take in part of the neighbours' states, so their weight in the filled states can be too high.", "These states are calculated without spin–orbit coupling, which would split Ba 5p.", "The remaining notes are on the crystal's structure and ground state.", "In our tests on oxides, the gap in r²SCAN with a U missed measured ones by 0.5 eV on average, and was about as often too wide as too narrow.", "r²SCAN+U can choose the wrong magnetic order, or give one to a crystal that really has none."], "caution": "The crystal's structure or ground state is in some doubt; see the notes after the results.", "values": {"filled_shells": {"Ba 5p": {"electrons_per_atom": 5.9, "centre_eV": -12.68, "lower_mark_eV": -12.9, "upper_mark_eV": -11.5}, "V 3d": {"electrons_per_atom": 3.2, "centre_eV": -2.29, "lower_mark_eV": -5.8, "upper_mark_eV": 0.0}, "Si 3p": {"electrons_per_atom": 0.9, "centre_eV": -6.83, "lower_mark_eV": -9.7, "upper_mark_eV": -4.3}, "O 2p": {"electrons_per_atom": 5.1, "centre_eV": -4.77, "lower_mark_eV": -7.9, "upper_mark_eV": -2.9}}, "shares_within_0.3_eV_of_the_valence_band_top_percent": {"V 3d": 75, "O 2p": 21, "Ca 3d": 1, "Ba 5d": 1, "Si 3p": 1, "the rest": 2}, "shares_within_0.3_eV_of_the_conduction_band_bottom_percent": {"V 3d": 75, "O 2p": 15, "Ba 5d": 3, "Ca 3d": 1, "Si 3p": 1, "the rest": 5}, "shares_of_the_highest_filled_state_percent": {"V 3d": 75, "O 2p": 22, "the rest": 2}, "shares_of_the_lowest_empty_state_percent": {"V 3d": 76, "O 2p": 14, "Ba 5d": 3, "Ca 3d": 1, "Si 3p": 1, "the rest": 4}}, "structure": {"cell": {"a": 5.82, "b": 7.223, "c": 8.025, "alpha": 89.93, "beta": 105.9, "gamma": 102.42}, "sites": [["Ba", "1a", 0, 0, 0], ["Ba", "1a", 0.3619, 0.4824, 0.8616], ["Ca", "1a", 0.1858, 0.2658, 0.4064], ["V", "1a", 0.0326, 0.6358, 0.2603], ["V", "1a", 0.2806, 0.8626, 0.5765], ["Si", "1a", 0.5536, 0.7885, 0.2105], ["Si", "1a", 0.6406, 0.2251, 0.2372], ["Si", "1a", 0.7091, 0.2696, 0.6352], ["Si", "1a", 0.7448, 0.7219, 0.6166], ["O", "1a", 0.0336, 0.8132, 0.7016], ["O", "1a", 0.148, 0.9242, 0.3529], ["O", "1a", 0.1647, 0.578, 0.4841], ["O", "1a", 0.2676, 0.6873, 0.1257], ["O", "1a", 0.3864, 0.2895, 0.1834], ["O", "1a", 0.4413, 0.1592, 0.6498], ["O", "1a", 0.5912, 0.8057, 0.7275], ["O", "1a", 0.5966, 0.0074, 0.1516], ["O", "1a", 0.6426, 0.7794, 0.4187], ["O", "1a", 0.6728, 0.4912, 0.6211], ["O", "1a", 0.7202, 0.6886, 0.1242], ["O", "1a", 0.7478, 0.2077, 0.4485], ["O", "1a", 0.8724, 0.3451, 0.1809], ["O", "1a", 0.9452, 0.2565, 0.7848]], "relaxed_in": "r²SCAN+U (U = 1 eV on V)", "starting_structure": "a calculated one from the Alexandria database"}, "ground_state": {"method": "r²SCAN+U", "program": "our DFT code", "energy_above_hull_meV_per_atom": 96, "magnetic_order": "ferrimagnetic"}, "notes_on_the_results": {"notes": ["The highest energy at which Ba 5p holds most of the states is −12.39 eV, and the next band begins 1.30 eV above that.", "The remaining notes are on the crystal's structure and ground state.", "Its opposed V moments are equal, as in an antiferromagnet, and it counts as ferrimagnetic only because no symmetry relates their sites.", "The electrons with a U may settle in several states, and this is the lowest that a search found in this cell."]}, "run_times": {"this_property": ["Our DFT code, r²SCAN+U single point with density of states, 2 runs (23 atoms, 80 k-points, 640-point k-mesh for the density of states, spin-polarised): 4.4 to 13 min each on 16 vCPUs.", "Of these, the runs added for the analysis of the shells (methods run: r²SCAN+U) used 70 vCPU-minutes.", "Of these, the runs added for the analysis of the band edges (methods run: r²SCAN+U) used 3.5 vCPU-hours.", "A calculation may also rest on runs that weren't added for it."]}}